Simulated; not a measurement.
{"series": "Core levels after a step on α-cristobalite SiO₂(101) with 4.9 single silanols per nm²: first HfCl₄ binds at O–H and loses Cl as HCl; then H₂O replaces the grafted group's Cl with OH, releasing HCl (three times); and in this step HfL₄ binds at the grafted group's O–H and loses L as HL", "what_changes": "the ligand L", "about": "These values are gathered from the members' own records, and the series may have further members that aren't given here. A pair of members is compared in the methods that have both. The methods disagree on it if two put it in opposite orders, each by more than any stated margin, and it's otherwise too close to tell if one is within that margin. Signs are counted likewise. A percentage is null where the mean size is within the margin. Agreement between methods doesn't show that they're right.", "quantities": [{"quantity": "Hf 4f7/2 binding energy from the clean face's vacuum level, in eV", "methods_and_checks": ["Plane-wave PAW DFT in VASP 6.6.1, as the difference of total energies with and without a core hole, corrected on a surface for the hole's periodic images. Each functional takes the same structure, which r²SCAN+rVV10 in our DFT code relaxed, mostly from a learned potential's proposal. Each element's binding energies are tied to one measured line, so the functionals' agreement on their size shows little, and it's their changes between members that test them. The runs have a frozen core, and on our test molecules r²SCAN's 2p shifts of Al, Si, P and S were on average 6 to 7% larger than all-electron PySCF's, by up to 0.6 eV, and some metals' were off by as large a share or more. A small shift whose initial- and final-state parts nearly cancel can be off by a larger one. A member with unlike atoms of an element gives the sort that its note names. Unless the quantity names an element, that atom can be of another element from one member to the next, as the one that binds comes first. Outside metals each face has its own zero, its vacuum level, so a change of binding energy between faces includes that of their potentials, and spectra wouldn't show it as it stands. Members can differ in their site and coverage, and their own records have the known errors."], "members": [{"member": "Cl", "note": "4f7/2 of Hf in Cl3H3Hf2O3, bonded to 3 O, and to 2 O of the surface; its sort is unchecked against measurements", "r²SCAN": 23.07, "HSE06": 23.1, "PBEsol": 22.68}, {"member": "NMe₂", "note": "4f7/2 of Hf in C6H21Hf2N3O3, bonded to 3 O, and to 2 O of the surface; its own record has a doubt; its sort is unchecked against measurements. Its energy was slow to settle, probably as electrons drifted into a level that the hole pulls down, so every functional's value may include some or all of that transfer.", "r²SCAN": 22.34, "HSE06": 22.38, "PBEsol": 21.95}], "agreement": {"margin": 0.1, "all methods": {"on_each_member's_sign": {"agree": 2, "disagree": 0}, "on_each_pair's_order": {"agree": 1, "disagree": 0}}, "HSE06 against r²SCAN": {"on_each_member's_sign": {"agree": 2, "disagree": 0}, "on_each_pair's_order": {"agree": 1, "disagree": 0}, "mean_difference": 0.035, "mean_absolute_difference_as_percent_of_the_mean_size": 0.2, "mean_absolute_difference_in_changes_between_members_as_percent_of_their_mean_size": 1.4}, "PBEsol against r²SCAN": {"on_each_member's_sign": {"agree": 2, "disagree": 0}, "on_each_pair's_order": {"agree": 1, "disagree": 0}, "mean_difference": -0.39, "mean_absolute_difference_as_percent_of_the_mean_size": 1.7, "mean_absolute_difference_in_changes_between_members_as_percent_of_their_mean_size": 0.0}}}, {"quantity": "O 1s binding energy from the clean face's vacuum level, in eV", "methods_and_checks": ["Plane-wave PAW DFT in VASP 6.6.1, as the difference of total energies with and without a core hole, corrected on a surface for the hole's periodic images. Each functional takes the same structure, which r²SCAN+rVV10 in our DFT code relaxed, mostly from a learned potential's proposal. Each element's binding energies are tied to one measured line, so the functionals' agreement on their size shows little, and it's their changes between members that test them. The runs have a frozen core, and on our test molecules r²SCAN's 2p shifts of Al, Si, P and S were on average 6 to 7% larger than all-electron PySCF's, by up to 0.6 eV, and some metals' were off by as large a share or more. A small shift whose initial- and final-state parts nearly cancel can be off by a larger one. A member with unlike atoms of an element gives the sort that its note names. Unless the quantity names an element, that atom can be of another element from one member to the next, as the one that binds comes first. Outside metals each face has its own zero, its vacuum level, so a change of binding energy between faces includes that of their potentials, and spectra wouldn't show it as it stands. Members can differ in their site and coverage, and their own records have the known errors."], "members": [{"member": "Cl", "note": "1s of O in Cl3H3Hf2O3, bonded to H and 2 Hf; the mean of 1 at 538.06 and 1 at 538.85 in r²SCAN; its sort is unchecked against measurements", "r²SCAN": 538.46, "HSE06": 538.5, "PBEsol": 538.41}, {"member": "NMe₂", "note": "1s of O in C6H21Hf2N3O3, bonded to H and 2 Hf; its own record has a doubt; its sort is unchecked against measurements", "r²SCAN": 537.33, "HSE06": 537.34, "PBEsol": 537.28}], "agreement": {"margin": 0.1, "all methods": {"on_each_member's_sign": {"agree": 2, "disagree": 0}, "on_each_pair's_order": {"agree": 1, "disagree": 0}}, "HSE06 against r²SCAN": {"on_each_member's_sign": {"agree": 2, "disagree": 0}, "on_each_pair's_order": {"agree": 1, "disagree": 0}, "mean_difference": 0.025, "mean_absolute_difference_as_percent_of_the_mean_size": 0.0, "mean_absolute_difference_in_changes_between_members_as_percent_of_their_mean_size": 2.7}, "PBEsol against r²SCAN": {"on_each_member's_sign": {"agree": 2, "disagree": 0}, "on_each_pair's_order": {"agree": 1, "disagree": 0}, "mean_difference": -0.05, "mean_absolute_difference_as_percent_of_the_mean_size": 0.0, "mean_absolute_difference_in_changes_between_members_as_percent_of_their_mean_size": 0.0}}}, {"quantity": "shift from the substrate's own line, of a surface atom that the species has changed, in eV", "methods_and_checks": ["Plane-wave PAW DFT in VASP 6.6.1, as the difference of total energies with and without a core hole, corrected on a surface for the hole's periodic images. Each functional takes the same structure, which r²SCAN+rVV10 in our DFT code relaxed, mostly from a learned potential's proposal. Each element's binding energies are tied to one measured line, so the functionals' agreement on their size shows little, and it's their changes between members that test them. The runs have a frozen core, and on our test molecules r²SCAN's 2p shifts of Al, Si, P and S were on average 6 to 7% larger than all-electron PySCF's, by up to 0.6 eV, and some metals' were off by as large a share or more. A small shift whose initial- and final-state parts nearly cancel can be off by a larger one. A member with unlike atoms of an element gives the sort that its note names. Unless the quantity names an element, that atom can be of another element from one member to the next, as the one that binds comes first. Outside metals each face has its own zero, its vacuum level, so a change of binding energy between faces includes that of their potentials, and spectra wouldn't show it as it stands. Members can differ in their site and coverage, and their own records have the known errors."], "members": [{"member": "Cl", "note": "1s of surface O bonded to Si, and to Hf of the species; the mean of 1 at -0.89 and 1 at -0.58 in r²SCAN; its sort is unchecked against measurements", "r²SCAN": -0.74, "HSE06": -0.71, "PBEsol": -0.68}, {"member": "NMe₂", "note": "1s of surface O bonded to Si, and to Hf of the species; the mean of 1 at -1.44 and 1 at -1.13 in r²SCAN; its own record has a doubt; its sort is unchecked against measurements", "r²SCAN": -1.29, "HSE06": -1.27, "PBEsol": -1.23}], "agreement": {"margin": 0.1, "all methods": {"on_each_member's_sign": {"agree": 2, "disagree": 0}, "on_each_pair's_order": {"agree": 1, "disagree": 0}}, "HSE06 against r²SCAN": {"on_each_member's_sign": {"agree": 2, "disagree": 0}, "on_each_pair's_order": {"agree": 1, "disagree": 0}, "mean_difference": 0.025, "mean_absolute_difference_as_percent_of_the_mean_size": 2.5, "mean_absolute_difference_in_changes_between_members_as_percent_of_their_mean_size": 1.8}, "PBEsol against r²SCAN": {"on_each_member's_sign": {"agree": 2, "disagree": 0}, "on_each_pair's_order": {"agree": 1, "disagree": 0}, "mean_difference": 0.06, "mean_absolute_difference_as_percent_of_the_mean_size": 5.9, "mean_absolute_difference_in_changes_between_members_as_percent_of_their_mean_size": 0.0}}}]}